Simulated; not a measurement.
{"formula": "NaFe(AsO4)F", "space_group": "C2/c", "property": "effective masses", "method": {"name": "r²SCAN+U without spin–orbit coupling or phonons, as the bare bands' conductivity masses, averaged over each edge's carriers at 300 K", "program": "The DFT code and BoltzTraP2 26.3.1"}, "notes": ["A carrier's mass is the harmonic mean over directions.", "The distance to the next band is the least at one k-point, among the states within 0.1 eV of the edge.", "The moments are held in their order, which a real crystal may have lost at 300 K. Another order, even of nearly the same energy, can halve or double a heavy mass.", "Values are capped at 50 mₑ. A heavier mass is only rough, and the interpolation's noise can make it far too light.", "These masses can depend strongly on the U, and with the same U two codes differed by a quarter in one of our tests. Real carriers in such a crystal may hop as small polarons, which are left out.", "The remaining notes are on the crystal's structure and ground state.", "In our tests on oxides, the gap in r²SCAN with a U missed measured ones by 0.5 eV on average, and was about as often too wide as too narrow.", "r²SCAN+U can choose the wrong magnetic order, or give one to a crystal that really has none."], "caution": "Some of these results are doubtful; see the notes after them.", "values": {"electron_mass_mₑ": 16, "electron_masses_by_direction_mₑ": {"along b": 9.6, "along [101]": 13, "at 6° from [10−1]": "over 50"}, "electron_density_of_states_mass_mₑ": 15, "effective_density_of_conduction_states_at_300_K_per_cm3": 1.5e+21, "distance_to_the_next_conduction_band_of_its_spin_eV": 0.0, "hole_mass_mₑ": 3.0, "hole_masses_by_direction_mₑ": {"at 8° from the normal to the bc plane": 1.8, "along b": 4.0, "at 8° from c": 5.9}, "hole_density_of_states_mass_mₑ": 3.1, "effective_density_of_valence_states_at_300_K_per_cm3": 1.3e+20, "distance_to_the_next_valence_band_of_its_spin_eV": 0.09}, "structure": {"cell": {"a": 6.723, "b": 8.735, "c": 7.353, "beta": 115.83}, "sites": [["Na", "4e", 0, 0.3333, 0.25], ["Fe", "4a", 0, 0, 0], ["As", "4e", 0, 0.686, 0.25], ["O", "8f", 0.1105, 0.2059, 0.6259], ["O", "8f", 0.1905, 0.433, 0.9168], ["F", "4e", 0, 0.079, 0.25]], "relaxed_in": "r²SCAN+U (U = 2.5 eV on Fe)", "starting_structure": "a calculated one from the Materials Project"}, "ground_state": {"method": "r²SCAN+U", "program": "dft", "energy_above_hull_meV_per_atom": 0, "magnetic_order": "antiferromagnetic"}, "notes_on_the_results": {"notes": ["Electrons: 9.64 mₑ along b, 12.9 along [101] and 530 at 6° from [10−1], with a harmonic mean of 16.4. Their density-of-states mass, with all bands and valleys, is 15.4 mₑ. At the edge's own wavevector, the next band of its spin lies 0.09 eV higher. Among the states within 0.1 eV of the edge, that vertical distance falls to zero.", "The magnetic cell is twice as large as the crystal's primitive cell. That folds the bands, so the next band can be the same one, brought from another wavevector."], "on_the_method": {"known_error": "We have no test on magnets or on bands as narrow as its electrons' and holes', whose masses depend strongly on the functional and the U, and whose real carriers often hop as small polarons."}}, "run_times": {"this_property": ["r²SCAN+U single point with band energies, 5 runs (32 atoms, 120 k-points, spin-polarised): from 26 s (bands at 50 k-points) to 1.9 min (bands at 320 k-points) on 16 vCPUs, summing to 6.7 min.", "BoltzTraP2, band interpolation and Boltzmann transport (32 atoms, 20 bands, 486 irreducible k-points): 9 s on 4 vCPUs (Intel Xeon).", "Together these used 1.8 vCPU-hours."]}}